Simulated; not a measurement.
{"formula": "SiSeS", "space_group": "Ima2", "property": "Seebeck coefficient against doping and temperature", "of": {"carriers": "electrons"}, "method": {"name": "Boltzmann equation at a constant relaxation time, on r²SCAN's bands with spin–orbit coupling and without rVV10", "program": "The DFT code and BoltzTraP2 26.3.1", "known_error": "In our only tests with gaps over 1 eV in r²SCAN, on three oxides and TiCoSb, whose gaps reach 2.2 eV, it fell short of all 14 measured coefficients, typically by a third."}, "notes": ["BoltzTraP2 interpolated the bands from 186 k-points that symmetry leaves distinct, and misses further points near the edges by about 1 meV.", "Each mass is that of one parabolic band with as many electrons and the same conductivity or Seebeck coefficient.", "The values without an axis are for grains of all orientations side by side.", "While one sign of carrier conducts, the coefficient depends on how the relaxation time changes with energy, and not on its length. The second set of values has scattering in proportion to the density of states, which in doped crystals missed measurements by more, nearly always falling short, and sometimes had the wrong sign.", "The highest power factor is sought among the dopings of 10¹⁷ to 10²¹ per cm³ that give the coefficient the carriers' own sign, and leave the Fermi level within 0.5 eV of the gap.", "Doping only moves the Fermi level in the static crystal's bands, which is crude at 10²¹ per cm³. Phonon drag and polarons are left out, and whether the crystal can be so doped or so heated isn't calculated.", "The remaining notes are on the crystal's structure and ground state.", "The gap in r²SCAN+rVV10 is typically 20 to 30% too narrow, by our tests."], "structure": {"cell": {"a": 5.67, "b": 9.736, "c": 5.747}, "sites": [["Si", "4a", 0, 0, 0], ["Se", "4b", 0.25, 0.1278, 0.2209], ["S", "4b", 0.25, 0.6118, 0.2947]], "relaxed_in": "r²SCAN+rVV10", "starting_structure": "a calculated one from the Open Quantum Materials Database"}, "values": {"net_doping_per_cm3": [1e+18, 1e+19, 1e+20, 1e+21], "seebeck_coefficient_microvolt_per_K": {"300 K": [-522, -324, -139, -35], "600 K": [-603, -406, -213, -70], "900 K": [-656, -458, -263, -103]}, "seebeck_coefficient_with_scattering_by_density_of_states_microvolt_per_K": {"300 K": [-487, -291, -111, -14], "600 K": [-564, -366, -175, -28], "900 K": [-608, -410, -215, -45]}, "seebeck_coefficient_by_axis_microvolt_per_K": {"a": {"300 K": [-556, -358, -166, -51], "600 K": [-643, -445, -250, -96], "900 K": [-701, -503, -307, -137]}, "b": {"300 K": [-515, -318, -133, -32], "600 K": [-595, -397, -205, -65], "900 K": [-647, -449, -255, -99]}, "c": {"300 K": [-520, -322, -137, -29], "600 K": [-598, -400, -207, -57], "900 K": [-645, -447, -252, -83]}}, "conductivity_over_relaxation_time_1e18_per_ohm_m_s": {"300 K": [0.032, 0.32, 3.1, 27], "600 K": [0.031, 0.31, 3.0, 27], "900 K": [0.029, 0.29, 2.9, 25]}, "conductivity_over_relaxation_time_by_axis_1e18_per_ohm_m_s": {"a": {"300 K": [0.01, 0.1, 1.2, 19], "600 K": [0.013, 0.13, 1.4, 19], "900 K": [0.015, 0.15, 1.6, 19]}, "b": {"300 K": [0.044, 0.44, 4.2, 32], "600 K": [0.04, 0.4, 3.9, 31], "900 K": [0.037, 0.37, 3.6, 29]}, "c": {"300 K": [0.041, 0.41, 4.0, 32], "600 K": [0.039, 0.39, 3.8, 30], "900 K": [0.036, 0.36, 3.5, 28]}}, "fermi_level_above_the_conduction_band_bottom_eV": {"300 K": [-0.1, -0.03, 0.05, 0.29], "600 K": [-0.24, -0.12, 0.02, 0.28], "900 K": [-0.41, -0.23, -0.04, 0.25]}, "conductivity_mass_in_electron_masses": {"300 K": [0.89, 0.89, 0.9, 1.0], "600 K": [0.92, 0.92, 0.93, 1.1], "900 K": [0.96, 0.97, 0.98, 1.1]}, "seebeck_mass_in_electron_masses": {"300 K": [1.2, 1.2, 1.2, 1.2], "600 K": [1.2, 1.2, 1.2, 1.2], "900 K": [1.2, 1.2, 1.2, 1.2]}, "highest_power_factor_over_relaxation_time_1e10_W_per_m_K2_s": {"300 K": 6.1, "600 K": 15, "900 K": 28}, "doping_at_that_power_factor_per_cm3": {"300 K": 9e+19, "600 K": 3e+20, "900 K": 6e+20}, "seebeck_coefficient_at_that_power_factor_microvolt_per_K": {"300 K": -147, "600 K": -142, "900 K": -135}, "gap_of_these_bands_eV": 2.56}, "ground_state": {"method": "r²SCAN+rVV10", "program": "dft", "energy_above_hull_meV_per_atom": 18, "magnetic_order": "none"}, "notes_on_the_results": {"notes": ["The bands have a gap of 2.56 eV, against a gap of 2.57 eV without spin–orbit coupling.", "Within 0.3 eV of their bottom, the conduction bands have minima at the zone-boundary point k = (0, 1, 0) (one valley). Here k is in the reciprocal axes of the conventional cell. Valleys with a barrier of under 15 meV between them count as one."]}, "run_times": {"this_property": ["r²SCAN single point, 2 runs (6 atoms): 6 s (72 k-points) and 9 s (245 k-points) on 4 vCPUs (AMD EPYC).", "r²SCAN single point with band energies, 2 runs (6 atoms, 72 k-points): 7 s (bands at 11 k-points) and 11 s (bands at 78 k-points) on 4 vCPUs (AMD EPYC).", "r²SCAN+SOC single point with band energies, 3 runs (6 atoms, 72 k-points): from 9 s (bands at 31 k-points) to 21 s (bands at 147 k-points) on 16 vCPUs (AMD EPYC), summing to 42 s.", "BoltzTraP2, band interpolation and Boltzmann transport (6 atoms, 10 bands, 186 irreducible k-points): 5 s on 4 vCPUs (AMD EPYC).", "BoltzTraP2, band interpolation and search for valleys (6 atoms, 10 bands, 186 irreducible k-points): 3 s on 4 vCPUs (AMD EPYC).", "Together these used 14 vCPU-minutes."]}}